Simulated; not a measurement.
{"formula": "ZnAl2Te2Se2", "space_group": "P1", "property": "refractive index and optical absorption", "method": {"name": "r²SCAN+rVV10 by independent particles, moved to HSE06's gap, without excitons, local fields, phonons or spin–orbit coupling", "program": "dft", "known_error": "In our tests on 54 crystals with direct gaps over 1.2 eV, it missed the refractive index measured below the gap by 3% on average, while Abbe numbers were about a quarter too high, and absorption near the edge was often only half the measured."}, "notes": ["If p, d or f levels of Te form a band edge, spin–orbit coupling mixes them, which can shrink the spread between polarisations.", "The onsets share the error of HSE06's gap. In our tests on 150 semiconductors to which it gave 1 to 4 eV, HSE06 missed the measured gap by 0.3 eV on average, and was up to about 1 eV too narrow in ionic ones.", "The remaining notes are on the crystal's structure and ground state.", "The gap in r²SCAN+rVV10 is typically 20 to 30% too narrow, by our tests.", "With spin–orbit coupling a gap in r²SCAN+rVV10 is usually too narrow, so it needn't be nearer the real one than the gap without."], "caution": "Some of these results are doubtful; see the notes after them.", "structure": {"cell": {"a": 5.733, "b": 5.808, "c": 6.93, "alpha": 113.56, "beta": 114.03, "gamma": 90.07}, "sites": [["Zn", "1a", 0, 0, 0], ["Al", "1a", 0.502, 0.4652, 0.0053], ["Al", "1a", 0.726, 0.2356, 0.5032], ["Te", "1a", 0.1307, 0.6093, 0.7305], ["Te", "1a", 0.8967, 0.8536, 0.275], ["Se", "1a", 0.3724, 0.3689, 0.259], ["Se", "1a", 0.6094, 0.1067, 0.7481]], "relaxed_in": "r²SCAN+rVV10", "starting_structure": "a calculated one from the Open Quantum Materials Database"}, "values": {"refractive_index_at_long_wavelengths": 2.58, "electronic_permittivity": 6.64, "refractive_index_at_589_nm": 2.77, "refractive_index_at_589_nm_by_polarisation": {"at 9° from a": 2.74, "at 37° from b": 2.76, "at 32° from c": 2.81}, "birefringence_at_long_wavelengths": 0.043, "birefringence_at_589_nm": 0.069, "abbe_number": 10, "onset_of_direct_absorption_at_1_per_μm_eV": 2.92, "onset_above_band_gap_eV": 0.16, "onset_of_direct_absorption_at_10_per_μm_eV": 3.49, "direct_absorption_at_589_nm_per_μm": 0, "efficiency_of_an_ideal_solar_cell_0.5_μm_thick_by_direct_absorption_percent": 5.9}, "ground_state": {"method": "r²SCAN+rVV10", "program": "dft", "energy_above_hull_meV_per_atom": 17, "magnetic_order": "none"}, "notes_on_the_results": {"notes": ["Every transition is moved up by 0.39 eV, which makes the least direct gap 2.78 eV, as in HSE06. That is also its band gap, to within 0.02 eV.", "The transition across r²SCAN+rVV10's least direct gap, at Γ, is allowed: its Kane energy 2|p|²/m is 3.00 eV, as a mean over polarisations.", "Some polarisation reaches 1 per μm at 2.80 eV, and at 3.08 eV all of them do, a spread of 0.28 eV. The first polarisation lies at 34° from c and the last nearly perpendicular to the ac plane, 76° apart.", "Up to 10 eV, the mean ε₂, smoothed, has a peak of 14 at 5.7 eV.", "Sunlight (AM1.5G) offers 3.5 mA/cm² above the band gap of 2.76 eV, of which a film 500 nm thick on a mirror, with no reflection at its front, absorbs 2.6. With only the radiative loss of a perfect absorber with that gap, a film's efficiency would be 5.9%.", "Spin–orbit coupling, which is left out, narrows the least direct gap by 0.16 eV, and may move the onsets by as much. The Abbe number would be lower, with the edge so near to blue light."]}, "run_times": {"this_property": ["HSE06 single point with band energies (7 atoms, 4×4×4 k-mesh, bands at 3 k-points): 33 s on 16 vCPUs (AMD EPYC).", "r²SCAN+rVV10 single point with independent-particle optics, 2 runs (7 atoms, 100 k-points): 41 s (1 k-point for the optics, 14 empty bands) and 4.5 min (35 empty bands) on 4 vCPUs (AMD EPYC).", "Together these used 29 vCPU-minutes."]}}